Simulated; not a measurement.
{"formula": "FeCmO3", "space_group": "Pnma", "property": "altermagnetism and spin splitting", "method": {"name": "r²SCAN+U (U = 2.5 eV on Fe)", "program": "dft", "known_error": "Its classing of a given order agreed with a second analysis for all 137 antiferromagnets in our tests, and r²SCAN overstated the largest splitting by 40% in the one metal that we set against photoemission (Yang et al., arXiv:2405.12575)."}, "notes": ["In the calculated order, spins are opposed in half of the Cm–Fe pairs at 3.16 Å and in half at 3.29 Å. The real crystal's pattern can be another.", "The remaining notes are on the crystal's structure and ground state.", "Nearly all the compounds of Cm from which the hull is built are copies of like elements' compounds, so a missing competing phase is likelier than usual.", "In our tests on oxides, the gap in r²SCAN with a U missed measured ones by 0.5 eV on average, and was about as often too wide as too narrow.", "With spin–orbit coupling a gap in r²SCAN+U is usually too narrow, so it needn't be nearer the real one than the gap without.", "r²SCAN+U can choose the wrong magnetic order, or give one to a crystal that really has none."], "values": {"is_altermagnet": true, "largest_spin_moment_within_a_sphere_μB": 6.37, "wave_type": "d", "mean_splitting_in_the_top_1_eV_of_filled_states_eV": 0.013, "mean_splitting_in_the_bottom_1_eV_of_empty_states_eV": 0.006, "largest_splitting_in_those_filled_states_eV": 0.13, "is_clearly_below_other_sorts_of_order": true, "best_other_order_less_best_altermagnet_meV_per_magnetic_atom": 3.0}, "structure": {"cell": {"a": 5.629, "b": 7.763, "c": 5.42}, "sites": [["Fe", "4a", 0, 0, 0], ["Cm", "4c", 0.0571, 0.25, 0.4854], ["O", "4c", 0.4718, 0.25, 0.595], ["O", "8d", 0.2032, 0.55, 0.7023]], "relaxed_in": "r²SCAN+U (U = 2.5 eV on Fe)", "starting_structure": "a guess, made by putting other elements into another crystal's structure, with its cell estimated from like compounds, by learned potentials and a fit to DFT's volumes"}, "ground_state": {"method": "r²SCAN+U", "program": "dft", "energy_above_hull_meV_per_atom": 0, "magnetic_order": "antiferromagnetic"}, "notes_on_the_results": {"notes": ["It is an altermagnet, of d-wave type. No translation or inversion takes one spin's atoms to the other's, but a twofold screw rotation does. So the two spins' bands are split, with a sign that changes across two surfaces through Γ. Of the orders that were searched, the best that isn't an altermagnet lies 3 meV per Fe or Cm atom higher. That compares the best order of each sort on the structure and k-points of the search's rougher runs, and so leaves out what each gains by relaxing. An order that alternates from cell to cell is no altermagnet. For each of the 7 distinct ways to double the cell, the one that is most like this order was also run, with no atom moved from this order's own relaxed structure. The lowest of those, which alternates across the (100) planes, lies 35 meV per Fe or Cm atom higher. The energy that is given for the best other order counts the lowest of the doubled cells too.", "The splittings leave out spin–orbit coupling, and are between each band and the same band of the other spin at its k-point. A mean splitting is over a mesh of 1,009 k-points that is skewed to keep off the planes where symmetry allows no splitting. The largest splitting found in the top 1 eV of the filled states is 0.13 eV, between −0.44 and −0.31 eV from the valence top, at a point near k = (0.5, 0.33, 0.22). Bands are paired in order of energy, which understates a splitting where they cross. Here k is in the reciprocal axes of the conventional cell."]}, "run_times": {"this_property": ["r²SCAN+U single point with band energies, 2 runs (20 atoms, 180 k-points, bands at 252 k-points, spin-polarised): 4.2 to 6.5 min each on 16 vCPUs (Intel Xeon).", "r²SCAN+U single point, 8 runs (spin-polarised): from 69 s (20 atoms, 128 k-points) to 5.0 min (40 atoms, 64 k-points) on 16 vCPUs (Intel Xeon), summing to 20 min.", "Together these used 8.3 vCPU-hours."]}}